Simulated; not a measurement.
{"film": "amorphous In–Zn oxide (In:Zn = 2:1)", "defect": "none", "method": "Plane-wave PAW DFT in VASP 6.6.1, with the potentials In_d, Ga_d_GW, Zn, O and H, at 450 eV, in a periodic amorphous cell of about 72 metal atoms, made self-consistent at the one k-point (¼, ¼, ¼). Each run begins with a rough one in PBEsol, which in a charged cell gives a BRMIX warning, as it starts from neutral atoms. Every run is a single point at a structure that r²SCAN relaxed in our DFT code, in a cell that a learned potential had quenched. The O K edge is the absorption of X-rays by one O's 1s electron, in the dipole approximation, as the mean of three polarisations. The cell is made self-consistent, without spin, with a whole 1s electron or half of one taken from that O and from the cell, in the meta-GGA r²SCAN or LAK. With that density held, the empty levels are found at four special k-points. A line's energy is its level, plus the cost in total energy of the whole hole in the same functional, plus one constant for each method, which puts crystalline ZnO's highest peak at 537.6 eV, the median of seven published spectra, which span 1.1 eV. Lines are Gaussians, 1 eV wide at half height, and there are no vibrations or excitations of a second electron. Everything is for 528 to 548 eV. The edge is where the cross-section first reaches 0.25 Mb, the mean energy is weighted by it, and a peak is a maximum that stands out by 3% of the highest. An initial-state shift is the depth of r²SCAN's 1s level with no hole, less the mean in the perfect cell. The O were drawn at random. In, Ga and Zn count as bonded to O within 2.65, 2.35 and 2.5 Å, and to H within 2.45, 2.2 and 2.25, and H to O within 1.3.", "film's_making": "The film is modelled by 8 cubic, periodic and stoichiometric cells of 168 atoms, with no surface and no hydrogen of their own. A learned potential cooled each from a melt, at 30 K/ps from 1,900 to 700 K, at no pressure. Most compositions were cooled more slowly, but those like this one then tend to crystallise. r²SCAN relaxed the cells to zero pressure, though a cube keeps a shear stress of about 1 GPa, and aged them: it put a vacancy (neutral, and +2) or a proton at each O, or a hydride beside each metal atom, relaxed, undid that and relaxed again, and kept any form that was over 0.04 eV lower with no O–O or metal–metal bond. A wider search can still find lower ones. A sputtered or ALD film isn't made so, and its structure may differ.", "known_errors": "At three sites in r²SCAN with a whole hole, a 3×3×3 mesh in place of the four k-points changed the cross-section by 1% on average, and moved the edge and peaks by at most 0.1 eV, though a faint peak can come or go. No larger cell was tried, and no second code has repeated a spectrum.", "lab_check": "Six measured peaks of crystalline β-Ga₂O₃, In₂O₃ and Mg(OH)₂ were compared with our nearest ones. On the scale that we had fixed beforehand, from the highest peaks of ZnO and MgO, r²SCAN's with a whole hole were 1.0 eV off on average, or 30% of the peaks' spacing, which misses our bar of 15%. That matched different peaks of MgO, so after seeing the spectra we set the scale here on ZnO alone. On it the miss is 0.5 eV (15%) with a whole hole in either functional, which is no fresh test. Half a hole does as well on the oxides, but gives no separate first peak in the hydroxide. The heights weren't checked, and we found no measured spectrum of a film like these or of a defect.", "series": "O K edges: perfect cells of amorphous In–Zn oxide (In:Zn = 2:1)", "cell": {"name": "cell 8", "atoms": "In48 Zn24 O96", "side_Å": 13.08, "film's_density_g/cm³": 6.48}, "atoms": [{"O": "atom 97", "neighbours_(and_how_many_O_each_metal_has)": "In at 2.04 Å (6 O), In at 2.05 Å (5 O), In at 2.11 Å (5 O)", "initial-state_shift_in_r²SCAN_eV": -0.46, "cross-section_in_Mb_at_every_0.5_eV_from_528_eV": {"r²SCAN, whole hole": "0.00 0.00 0.00 0.00 0.01 0.05 0.12 0.23 0.41 0.64 0.76 0.70 0.59 0.58 0.65 0.77 0.92 0.99 0.93 0.80 0.74 0.68 0.65 0.61 0.57 0.50 0.42 0.39 0.38 0.35 0.32 0.29 0.26 0.25 0.26 0.27 0.29 0.30 0.32 0.35 0.37"}, "peaks_in_eV_(and_Mb)": {"r²SCAN, whole hole": "533.0 (0.76), 536.5 (0.99)", "r²SCAN, half a hole": "533.0 (0.68), 536.5 (1.09)", "LAK, whole hole": "533.1 (0.74), 536.4 (0.96)"}, "edge_eV": {"r²SCAN, whole hole": 531.56, "r²SCAN, half a hole": 531.42, "LAK, whole hole": 531.54}, "mean_energy_eV": {"r²SCAN, whole hole": 538.26, "r²SCAN, half a hole": 538.47, "LAK, whole hole": 538.24}}, {"O": "atom 165", "neighbours_(and_how_many_O_each_metal_has)": "Zn at 1.93 Å (4 O), Zn at 2.02 Å (4 O), Zn at 2.06 Å (4 O), In at 2.14 Å (5 O)", "initial-state_shift_in_r²SCAN_eV": 0.45, "cross-section_in_Mb_at_every_0.5_eV_from_528_eV": {"r²SCAN, whole hole": "0.00 0.00 0.00 0.00 0.00 0.01 0.03 0.09 0.20 0.36 0.51 0.78 1.16 1.24 1.09 1.03 0.98 0.94 0.91 0.84 0.72 0.63 0.56 0.48 0.41 0.36 0.32 0.28 0.25 0.27 0.29 0.31 0.34 0.37 0.40 0.42 0.42 0.41 0.39 0.38 0.38"}, "peaks_in_eV_(and_Mb)": {"r²SCAN, whole hole": "534.3 (1.26), 545.9 (0.42)", "r²SCAN, half a hole": "535.2 (1.17), 537.0 (1.21), 545.1 (0.47)", "LAK, whole hole": "534.2 (1.27), 545.5 (0.41)"}, "edge_eV": {"r²SCAN, whole hole": 532.17, "r²SCAN, half a hole": 532.07, "LAK, whole hole": 532.12}, "mean_energy_eV": {"r²SCAN, whole hole": 538.4, "r²SCAN, half a hole": 538.6, "LAK, whole hole": 538.33}}, {"O": "atom 90", "neighbours_(and_how_many_O_each_metal_has)": "Zn at 1.88 Å (5 O), Zn at 1.90 Å (4 O), In at 2.05 Å (5 O)", "initial-state_shift_in_r²SCAN_eV": -0.75, "cross-section_in_Mb_at_every_0.5_eV_from_528_eV": {"r²SCAN, whole hole": "0.00 0.00 0.00 0.01 0.04 0.10 0.19 0.30 0.42 0.55 0.63 0.65 0.58 0.51 0.63 0.81 0.89 0.90 0.79 0.68 0.64 0.59 0.55 0.51 0.55 0.63 0.64 0.59 0.50 0.39 0.33 0.33 0.37 0.37 0.34 0.35 0.37 0.38 0.36 0.35 0.36"}, "peaks_in_eV_(and_Mb)": {"r²SCAN, whole hole": "533.4 (0.65), 536.3 (0.91), 540.8 (0.64), 544.3 (0.38), 546.4 (0.38)", "r²SCAN, half a hole": "533.1 (0.65), 536.6 (1.00), 541.3 (0.79), 543.7 (0.46), 546.0 (0.45)", "LAK, whole hole": "533.2 (0.65), 536.2 (0.87), 540.8 (0.61), 544.3 (0.37), 546.4 (0.38)"}, "edge_eV": {"r²SCAN, whole hole": 531.28, "r²SCAN, half a hole": 531.11, "LAK, whole hole": 531.19}, "mean_energy_eV": {"r²SCAN, whole hole": 538.64, "r²SCAN, half a hole": 538.82, "LAK, whole hole": 538.55}}, {"O": "atom 133", "neighbours_(and_how_many_O_each_metal_has)": "Zn at 1.96 Å (5 O), In at 2.12 Å (6 O), In at 2.17 Å (6 O), In at 2.42 Å (6 O)", "initial-state_shift_in_r²SCAN_eV": -0.4, "cross-section_in_Mb_at_every_0.5_eV_from_528_eV": {"r²SCAN, whole hole": "0.00 0.00 0.00 0.01 0.03 0.07 0.15 0.29 0.53 0.79 0.93 0.93 0.81 0.60 0.49 0.53 0.55 0.49 0.47 0.51 0.60 0.72 0.82 0.88 0.91 0.81 0.65 0.51 0.44 0.42 0.39 0.38 0.40 0.42 0.39 0.33 0.29 0.27 0.27 0.29 0.32"}, "peaks_in_eV_(and_Mb)": {"r²SCAN, whole hole": "533.2 (0.95), 535.8 (0.56), 539.9 (0.91), 544.4 (0.42)", "r²SCAN, half a hole": "533.2 (1.03), 535.5 (0.66), 539.9 (1.11), 544.3 (0.54)", "LAK, whole hole": "533.3 (0.92), 535.8 (0.55), 539.9 (0.88), 544.5 (0.41)"}, "edge_eV": {"r²SCAN, whole hole": 531.39, "r²SCAN, half a hole": 531.17, "LAK, whole hole": 531.3}, "mean_energy_eV": {"r²SCAN, whole hole": 538.47, "r²SCAN, half a hole": 538.64, "LAK, whole hole": 538.45}}, {"O": "atom 155", "neighbours_(and_how_many_O_each_metal_has)": "Zn at 1.98 Å (4 O), In at 2.15 Å (5 O), In at 2.21 Å (6 O), In at 2.22 Å (5 O)", "initial-state_shift_in_r²SCAN_eV": 0.08, "cross-section_in_Mb_at_every_0.5_eV_from_528_eV": {"r²SCAN, whole hole": "0.00 0.00 0.00 0.00 0.00 0.02 0.06 0.15 0.31 0.52 0.75 0.95 1.00 0.93 0.83 0.75 0.77 0.83 0.87 0.90 0.81 0.64 0.52 0.48 0.49 0.50 0.46 0.43 0.42 0.44 0.43 0.38 0.35 0.30 0.26 0.24 0.23 0.23 0.24 0.26 0.27"}, "peaks_in_eV_(and_Mb)": {"r²SCAN, whole hole": "533.9 (1.01), 537.4 (0.90)", "r²SCAN, half a hole": "534.2 (0.99), 537.5 (1.17)", "LAK, whole hole": "534.0 (1.00), 537.3 (0.87), 542.7 (0.45)"}, "edge_eV": {"r²SCAN, whole hole": 531.82, "r²SCAN, half a hole": 531.64, "LAK, whole hole": 531.79}, "mean_energy_eV": {"r²SCAN, whole hole": 538.12, "r²SCAN, half a hole": 538.32, "LAK, whole hole": 538.08}}, {"O": "atom 125", "neighbours_(and_how_many_O_each_metal_has)": "In at 2.07 Å (5 O), In at 2.08 Å (6 O), In at 2.14 Å (6 O), Zn at 2.20 Å (5 O)", "initial-state_shift_in_r²SCAN_eV": -0.61, "cross-section_in_Mb_at_every_0.5_eV_from_528_eV": {"r²SCAN, whole hole": "0.00 0.00 0.00 0.00 0.01 0.04 0.09 0.20 0.40 0.70 0.92 0.82 0.52 0.40 0.52 0.65 0.68 0.71 0.80 0.81 0.75 0.76 0.82 0.86 0.80 0.67 0.58 0.54 0.47 0.41 0.38 0.36 0.32 0.27 0.24 0.23 0.24 0.25 0.26 0.31 0.38"}, "peaks_in_eV_(and_Mb)": {"r²SCAN, whole hole": "533.1 (0.93), 537.3 (0.82), 539.4 (0.86)", "r²SCAN, half a hole": "533.1 (0.94), 537.2 (0.91), 539.7 (1.06)", "LAK, whole hole": "533.0 (0.89), 537.2 (0.78), 539.4 (0.81)"}, "edge_eV": {"r²SCAN, whole hole": 531.65, "r²SCAN, half a hole": 531.54, "LAK, whole hole": 531.62}, "mean_energy_eV": {"r²SCAN, whole hole": 538.44, "r²SCAN, half a hole": 538.65, "LAK, whole hole": 538.44}}, {"O": "atom 122", "neighbours_(and_how_many_O_each_metal_has)": "In at 2.06 Å (5 O), In at 2.09 Å (5 O), In at 2.13 Å (5 O)", "initial-state_shift_in_r²SCAN_eV": -0.13, "cross-section_in_Mb_at_every_0.5_eV_from_528_eV": {"r²SCAN, whole hole": "0.00 0.00 0.00 0.00 0.01 0.04 0.11 0.25 0.54 0.93 1.04 0.87 0.76 0.74 0.79 0.77 0.71 0.73 0.72 0.66 0.62 0.56 0.49 0.46 0.43 0.40 0.37 0.35 0.35 0.32 0.31 0.29 0.24 0.24 0.26 0.29 0.32 0.35 0.39 0.43 0.48"}, "peaks_in_eV_(and_Mb)": {"r²SCAN, whole hole": "532.8 (1.05), 535.1 (0.80), 536.7 (0.74)", "r²SCAN, half a hole": "533.3 (0.96), 536.4 (0.95)", "LAK, whole hole": "532.8 (1.03), 534.9 (0.82)"}, "edge_eV": {"r²SCAN, whole hole": 531.5, "r²SCAN, half a hole": 531.4, "LAK, whole hole": 531.44}, "mean_energy_eV": {"r²SCAN, whole hole": 538.02, "r²SCAN, half a hole": 538.09, "LAK, whole hole": 538.0}}, {"O": "atom 163", "neighbours_(and_how_many_O_each_metal_has)": "In at 2.08 Å (4 O), In at 2.22 Å (6 O), In at 2.25 Å (6 O), In at 2.31 Å (5 O)", "initial-state_shift_in_r²SCAN_eV": 0.25, "cross-section_in_Mb_at_every_0.5_eV_from_528_eV": {"r²SCAN, whole hole": "0.00 0.00 0.00 0.00 0.01 0.03 0.10 0.26 0.52 0.78 0.91 0.98 0.98 0.77 0.59 0.57 0.55 0.54 0.67 0.76 0.78 0.77 0.72 0.62 0.57 0.50 0.45 0.42 0.39 0.33 0.27 0.29 0.34 0.33 0.35 0.37 0.39 0.41 0.40 0.37 0.35"}, "peaks_in_eV_(and_Mb)": {"r²SCAN, whole hole": "533.7 (1.00), 537.9 (0.78), 546.5 (0.41)", "r²SCAN, half a hole": "533.7 (1.13), 538.6 (0.93), 546.6 (0.46)", "LAK, whole hole": "533.7 (0.97), 538.5 (0.72), 546.5 (0.40)"}, "edge_eV": {"r²SCAN, whole hole": 531.48, "r²SCAN, half a hole": 531.29, "LAK, whole hole": 531.45}, "mean_energy_eV": {"r²SCAN, whole hole": 538.35, "r²SCAN, half a hole": 538.46, "LAK, whole hole": 538.35}}], "mean_spectrum_of_those_atoms": {"cross-section_in_Mb_at_every_0.5_eV_from_528_eV": {"r²SCAN, whole hole": "0.00 0.00 0.00 0.00 0.02 0.04 0.11 0.22 0.42 0.66 0.81 0.83 0.80 0.72 0.70 0.74 0.76 0.77 0.77 0.75 0.71 0.67 0.64 0.61 0.59 0.55 0.49 0.44 0.40 0.37 0.34 0.33 0.33 0.32 0.31 0.31 0.32 0.32 0.33 0.34 0.36", "r²SCAN, half a hole": "0.00 0.00 0.00 0.02 0.04 0.08 0.16 0.27 0.45 0.64 0.79 0.84 0.81 0.76 0.79 0.82 0.84 0.89 0.92 0.93 0.87 0.82 0.78 0.79 0.77 0.70 0.63 0.57 0.52 0.46 0.43 0.40 0.39 0.37 0.36 0.36 0.37 0.36 0.37 0.39 0.40", "LAK, whole hole": "0.00 0.00 0.00 0.00 0.02 0.05 0.12 0.24 0.43 0.66 0.80 0.83 0.79 0.72 0.70 0.72 0.73 0.74 0.74 0.71 0.67 0.63 0.61 0.58 0.56 0.53 0.47 0.43 0.39 0.36 0.34 0.32 0.32 0.32 0.31 0.31 0.31 0.32 0.32 0.34 0.36"}, "peaks_in_eV_(and_Mb)": {"r²SCAN, whole hole": "533.4 (0.84), 536.8 (0.77)", "r²SCAN, half a hole": "533.5 (0.84), 537.3 (0.93)", "LAK, whole hole": "533.5 (0.83), 536.7 (0.74)"}, "edge_eV": {"r²SCAN, whole hole": 531.59, "r²SCAN, half a hole": 531.42, "LAK, whole hole": 531.54}, "mean_energy_eV": {"r²SCAN, whole hole": 538.34, "r²SCAN, half a hole": 538.51, "LAK, whole hole": 538.31}}, "run_times": ["r²SCAN ground state, with core levels and field gradients, in VASP (168 atoms): 753 s on 16 vCPUs (AMD EPYC).", "r²SCAN single point with a core hole, and its absorption at that density, in VASP, 8 runs (168 atoms): 1,833 to 2,844 s each on 16 vCPUs (AMD EPYC, Intel Xeon).", "r²SCAN single point with half a core hole, and its absorption at that density, in VASP, 8 runs (168 atoms): 1,573 to 2,806 s each on 16 vCPUs (AMD EPYC, Intel Xeon).", "LAK single point with a core hole, and its absorption at that density, in VASP, 8 runs (168 atoms): 1,283 to 3,150 s each on 16 vCPUs (AMD EPYC, Intel Xeon).", "LAK ground state, with core levels and field gradients, in VASP (168 atoms): 877 s on 16 vCPUs (AMD EPYC)."]}